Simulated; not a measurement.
{"formula": "KVF4", "space_group": "Pna2_1", "property": "relaxed structure and formation energy", "method": {"name": "r²SCAN+U (U = 1 eV on V)", "program": "dft", "known_error": "On oxides and halides with a U in our tests, it missed measured formation enthalpies by 0.03 eV per atom and volumes by 1% on average. Its competing phases and elements may have used any of our builds. Put on one zero, their energies agreed within 0.13 meV per atom in nine of ten, but about one magnetic run in fifty ended in another state."}, "notes": ["A learned potential took the relaxation's first steps, and DFT finished it. No distortion of lower symmetry was looked for, except any that an order of spins or orbitals brings, so the crystal may be unstable against one.", "The hull is built from a list of measured and predicted phases of these elements, in the same method. Most of those were relaxed by a learned potential and then loosely by DFT, which in a few left the potential's cell as it was.", "The energies of the metals with a U, and of O₂, F₂ and Cl₂, each have a shift that is fitted to measured formation enthalpies.", "In our tests on fluorides of Cr and Co, the method favoured the metal's higher valence by about 0.2 eV per metal atom, which bears on the energy above the hull.", "A label such as K1 counts that element's sites, in the structure's order.", "The formation energy is relative to bcc K, V's fitted energy and F₂'s fitted energy.", "In our tests on five chlorides and bromides, the gap in r²SCAN with a U was up to 1.5 eV too narrow. We have tested no fluoride, whose gap may be several eV too narrow.", "r²SCAN+U can choose the wrong magnetic order, or give one to a crystal that really has none.", "With a U, an order of the d orbitals can distort a crystal far more than it really does."], "caution": "Some of these results are doubtful; see the notes after them.", "values": {"formation_energy_eV_per_atom": -3.221, "energy_above_hull_meV_per_atom": 0, "band_gap_eV": 1.86, "gap_is_direct": true, "least_direct_gap_eV": 1.86, "density_g_per_cm3": 3.05, "volume_Å3_per_atom": 15.04, "magnetic_order": "antiferromagnetic", "kind_of_order_is_decided_in_this_method": false, "net_moment_μB_per_formula_unit": 0.0, "dimensions_of_bonding": 3, "is_polar": false, "nearest_neighbours_Å": {"V–F": 1.88, "K–F": 2.63}, "neighbours": {"K1": "7 F at 2.63 to 2.83 Å", "K2": "9 F at 2.68 to 3.07 Å", "V1 and V2": "6 F at 1.88 to 2.02 Å [VF₆ octahedron]", "F1, F2, F3 and F4": "1 V at 1.88 to 1.89 Å and 3 K at 2.63 to 2.73 Å", "F5, F6, F7 and F8": "2 V at 1.94 to 2.02 Å (147 to 158° apart) and 1 K at 2.83 to 3.07 Å"}, "shortest_distances_of_other_pairs_Å": {"K–V": 3.75, "V–V": 3.79, "K–K": 3.88}, "lowest_mixture_of_other_formulas": [{"formula": "K5V3F14", "space_group": "P4/mnc", "share_of_atoms": 0.524, "formation_energy_eV_per_atom": -3.207, "structure_is_from": "the Materials Project"}, {"formula": "KV2F7", "space_group": "C2/c", "share_of_atoms": 0.476, "formation_energy_eV_per_atom": -3.201, "structure_is_by_analogy": true}], "energy_above_that_mixture_meV_per_atom": -16}, "structure": {"cell": {"a": 12.224, "b": 7.774, "c": 7.598}, "sites": [["K", "4a", 0.0123, 0.1237, 0], ["K", "4a", 0.0285, 0.625, 0.0012], ["V", "4a", 0.2478, 0.3741, 0.2515], ["V", "4a", 0.2478, 0.3742, 0.7499], ["F", "4a", 0.0961, 0.3633, 0.2057], ["F", "4a", 0.0964, 0.3643, 0.7986], ["F", "4a", 0.1008, 0.8858, 0.7988], ["F", "4a", 0.1015, 0.8851, 0.1995], ["F", "4a", 0.2111, 0.4181, 0.5058], ["F", "4a", 0.2172, 0.8303, 0.4954], ["F", "4a", 0.2456, 0.6189, 0.2022], ["F", "4a", 0.2458, 0.6292, 0.7994]], "relaxed_in": "r²SCAN+U (U = 1 eV on V)", "before_relaxation": {"source": "a calculated one from the Materials Project", "space_group": "Pnma", "cell": {"a": 12.189, "b": 7.587, "c": 7.715}, "sites": [["K", "4c", 0.0117, 0.25, 0.1241], ["K", "4c", 0.027, 0.25, 0.6249], ["V", "8d", 0.248, 0.5007, 0.3747], ["F", "4c", 0.2821, 0.25, 0.3238], ["F", "4c", 0.2876, 0.25, 0.926], ["F", "8d", 0.0956, 0.046, 0.3655], ["F", "8d", 0.0999, 0.0492, 0.8848], ["F", "8d", 0.2486, 0.0552, 0.6248]]}}, "notes_on_the_results": {"notes": ["The crystal's structure is within 0.1 Å of space group Pnma.", "The crystal's relaxation began in space group Pnma with 48 atoms in the primitive cell, and didn't keep that symmetry.", "Through its 6 F, each V shares corners with 4 V (V–F–V 147 to 158°). That count leaves out K.", "Another structure of this formula, one built by analogy with a form of KMnF₄, in space group Pbcm, lies 4 meV per atom above the crystal, which counts as a tie, and its volume is about 5% smaller.", "The relaxed crystal is itself among the listed phases, one from the Materials Project, and the Materials Project or the COD lists a sample in its space group.", "The magnetic order is undecided, since the lowest states are too close to rank with confidence.", "Occupations of the d shells' natural orbitals, out of 1 for each spin, with U = 1 eV on V: V2, majority 0.99 × 2, 0.23, 0.16, 0.13 and minority 0.20, 0.15, 0.10, 0.07, 0.06; V1, majority 0.99 × 2, 0.23, 0.16, 0.13 and minority 0.19, 0.15, 0.10, 0.07, 0.06.", "The electrons with a U may settle in several states, and this is the lowest that a search found in this cell. The orbitals with a U have less symmetry than the starting structure, and the atoms were free to follow.", "The band gap is direct, at the zone-boundary point k = (0.5, 0.5, 0). The valence bands are as high at the zone-boundary point k = (0.5, 0.5, 0.5), to within 0.01 eV. The conduction bands are as low at the zone-boundary point k = (0.5, 0, 0), to within 0.01 eV. Here k is in the reciprocal axes of the conventional cell."]}, "run_times": {"relaxation_and_ground_state": ["The learned potential PET-OMat, first guess at the structure, which DFT may not use (48 atoms): 10 s on 4 vCPUs (AMD EPYC).", "r²SCAN+U single point, 7 runs (48 atoms, spin-polarised): from 62 s (8 k-points, light settings) to 12 min (75 k-points) on 4 vCPUs, summing to 35 min.", "r²SCAN+U search for the lowest filling of the orbitals, 3 runs (48 atoms, 4 k-points, spin-polarised, light settings): 93 s to 30 min each on 4 vCPUs, summing to 50 min.", "r²SCAN+U relaxation, 3 runs (48 atoms, 18 k-points, spin-polarised): from 70 s (2 steps) to 5.3 min (6 steps) on 4 vCPUs, summing to 11 min.", "r²SCAN+U relaxation, 2 runs (48 atoms, 75 k-points, spin-polarised): 7 s (2 steps) and 13 s (6 steps) on one H100 GPU.", "r²SCAN+U relaxation (48 atoms, 75 k-points, spin-polarised, 6 steps): 16 min on 16 vCPUs (Intel Xeon).", "r²SCAN+U single point (48 atoms, 18 k-points, light settings): 70 s on 4 vCPUs (AMD EPYC).", "r²SCAN+U single point, 50 runs (spin-polarised, light settings): from 28 s (48 atoms, 16 k-points) to 53 s (48 atoms, 18 k-points) on 16 vCPUs (AMD EPYC), summing to 33 min.", "r²SCAN+U single point with band energies (48 atoms, 75 k-points, bands at 49 k-points, spin-polarised): 2.3 min on 16 vCPUs (AMD EPYC).", "r²SCAN+U single point with band energies (48 atoms, 75 k-points, bands at 26 k-points, spin-polarised): 7 s on one H100 GPU.", "Together these used 20 vCPU-hours and 26 s of an H100."]}}